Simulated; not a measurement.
{"formula": "SmIr3B2", "space_group": "P6/mmm", "property": "Bader charges", "method": {"name": "r²SCAN, with Bader's analysis of the density", "program": "our DFT code", "known_error": "In our tests on ten compounds of lanthanides with 4f in the core, our DFT code's charge on the lanthanide was 0.03 to 0.08 e higher than VASP's, and no other element's differed by more."}, "notes": ["A Bader charge is not an oxidation state: in a salt it's usually smaller, and in an alloy it also counts how the atoms share the space.", "Our own script averages the atoms' charges, and gives any maximum of the density on a bond between two like atoms of a non-metal or metalloid to those atoms.", "Electrons between the atoms, as in an electride, count as an atom's unless the density has a maximum there.", "The values leave out spin–orbit coupling.", "The remaining notes are on the crystal's structure and ground state.", "Sm is calculated as trivalent, with its 4f electrons held in the core, so their moment and levels are left out. Its PAW file is pslibrary's, regenerated with an added f projector that was set by agreement with VASP.", "The ground state's values with spin–orbit coupling are our DFT code's without it, plus the changes that VASP finds in r²SCAN, since our DFT code can't add it with our PAW files that hold 4f electrons in the core."], "values": {"mean_charges_e": {"Sm": 1.67, "Ir": -0.58, "B": 0.03}, "mean_basin_volumes_Å3": {"Sm": 15.8, "Ir": 17.1, "B": 7.1}}, "structure": {"cell": {"a": 5.48, "c": 3.127}, "sites": [["Sm", "1a", 0, 0, 0], ["Ir", "3g", 0.5, 0, 0.5], ["B", "2c", "1/3", "2/3", 0]], "relaxed_in": "r²SCAN", "starting_structure": "a calculated one from the Materials Project"}, "ground_state": {"method": "r²SCAN", "program": "our DFT code", "energy_above_hull_meV_per_atom": 20, "magnetic_order_without_4f_moments": "none"}, "run_times": {"this_property": ["Our DFT code, r²SCAN single point with Bader charges (6 atoms, 1,296 k-points): 21 s on 4 vCPUs (AMD EPYC)."]}}